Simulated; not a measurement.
{"formula": "HgIn4P4S", "space_group": "R3m", "property": "point defect", "of": {"defect": "N on S's site"}, "method": {"name": "HSE06 supercell at one k-point, with the atoms held where r²SCAN+rVV10 left them after a search in PBEsol, and corrected for its size", "program": "VASP 6.6.1, with our DFT code for the band gap and the permittivities, and pydefect 0.10.1 for the correction"}, "notes": ["Charges from +1 to −1 were calculated, in a supercell of 70 atoms whose images lie 11.0 Å apart. There, at one mean-value k-point, away from Γ, VASP relaxed ten defect structures with PBEsol, and then, with r²SCAN+rVV10, the best at each charge that the defect held. A relaxation stops, often at its first step in the second functional, once it is predicted to gain under 4 meV more in the first or 8 meV in the second, and that gain is counted. One that runs out of steps may have up to 50 meV left. The size correction (after Kumagai and Oba) uses a static permittivity of 13.1 to 15.1 by axis.", "Only the nearest neighbours are listed, so longer bonds may be left out.", "The remaining notes are on the crystal's structure and ground state.", "Without spin–orbit coupling, a narrow gap in r²SCAN+rVV10 of a compound of Sb, Te, Hg or Tl can be too wide as well as too narrow."], "caution": "Some of these results are doubtful; see the notes after them.", "values": {"host_band_gap_eV": 1.17, "stable_charges": [1, -1], "further_charges_may_be_stable": true, "transition_levels": [{"charges": "+1/-1", "above_valence_band_eV": 0.14, "below_conduction_band_eV": 1.02}]}, "structure": {"cell": {"a": 4.158, "c": 51.099}, "sites": [["Hg", "3a", 0, 0, 0], ["In", "3a", 0, 0, 0.1974], ["In", "3a", 0, 0, 0.3976], ["In", "3a", 0, 0, 0.5969], ["In", "3a", 0, 0, 0.7975], ["P", "3a", 0, 0, 0.0481], ["P", "3a", 0, 0, 0.2474], ["P", "3a", 0, 0, 0.4477], ["P", "3a", 0, 0, 0.8475], ["S", "3a", 0, 0, 0.6455]], "relaxed_in": "r²SCAN+rVV10", "starting_structure": "a calculated one, made by putting other elements into a structure from the Materials Project or the Crystallography Open Database and relaxing it with the learned potential PET-OMat"}, "ground_state": {"method": "r²SCAN+rVV10", "program": "our DFT code", "energy_above_hull_meV_per_atom": 26, "magnetic_order": "none"}, "notes_on_the_results": {"notes": ["VASP then ran HSE06 on three of the defect's structures and on the perfect cell, with the atoms held. Those are the states that were stable in r²SCAN or might become so, and the hybrid hasn't tested any other charge. The valence-band top is the perfect cell's highest level, moved by r²SCAN's step from its k-point to the true top, and the gap of 1.2 eV is HSE06's by our DFT code. These values leave out spin–orbit coupling, which narrows the ground state's gap by 0.04 eV.", "As the Fermi level rises through the gap, the defect's charge goes from +1 to −1. (+1/−1) lies 0.14 eV above the valence-band top and 1.02 eV below the conduction-band bottom. It takes more than one electron at once (negative U), and there the charge 0 lies 0.11 eV higher by a hydrogen-like estimate.", "Counting from the valence-band top, the study from r²SCAN+rVV10's energies, in the same gap, has (0/−1) shallow, about 0.035 eV from the valence-band top by a hydrogen-like model.", "At a charge of −1, it has 1 In at 2.12 Å and 3 Hg at 2.25 Å, where S had 1 In at 2.48 Å and 3 Hg at 2.63 Å. At a charge of +1, it has 1 S at 1.76 Å, 1 In at 2.21 Å and 2 Hg at 2.26 to 2.53 Å, where S had 1 In at 2.48 Å and 3 Hg at 2.63 Å (of which 1 Hg is now 4.34 Å away), and lies 1.3 Å off the site, and one S atom has moved 1.2 Å towards the defect's site.", "In HSE06 some of the charge is in a band at a charge of 0, so that state is left out.", "A charge of 0 came out stable in r²SCAN, and here its energy is only an estimate, so the level that skips it may be false."], "on_the_method": {"known_error": "Only two deep acceptors' levels were checked, which were 0.06 and 0.13 eV deeper than measured."}}, "run_times": {"this_property": ["Our DFT code, r²SCAN single point, 2 runs (10 atoms): 12 s (49 k-points) and 19 s (196 k-points) on 4 vCPUs (AMD EPYC).", "Our DFT code, r²SCAN single point with band energies, 2 runs (10 atoms, 121 k-points): 11 s (bands at 3 k-points) and 28 s (bands at 72 k-points) on 4 vCPUs (AMD EPYC).", "Our DFT code, HSE06 single point with band energies (10 atoms, 100 k-points, bands at 1 k-point): 29 min on 16 vCPUs (AMD EPYC).", "Our DFT code, r²SCAN single point with band energies (10 atoms, 100 k-points, bands at 4 k-points): 9 s on 4 vCPUs (AMD EPYC).", "Our DFT code, r²SCAN DFPT Γ-point phonons, permittivity and Born charges with their ground state (10 atoms, 121 k-points, 800-point k-mesh for the density and further k-points of its own for the field's response): 1.8 min on 16 vCPUs (AMD EPYC).", "pydefect, finite-size charge corrections, 11 runs: 2 to 4 s each on 4 vCPUs, summing to 33 s.", "Its runs, timed or not, include those on the perfect crystal, and the semilocal search for the defect's structures."]}}